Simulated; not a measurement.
{"formula": "NiVO3", "space_group": "P-1", "property": "electric field gradients and quadrupole couplings", "method": {"name": "r²SCAN+U (U = 2.4 eV on Ni and 1 eV on V)", "program": "our DFT code", "known_error": "In our tests on 74 crystals, none a known magnet or with a U, 83 quadrupole couplings lay typically 10% from the measured ones, but small ones can be far off, and in four salts with nearly degenerate d orbitals Fe's Mössbauer splittings were mostly 1.6 to 3 times too large."}, "notes": ["The gradients are for atoms at rest. Vzz is the tensor's principal value of largest size. A coupling is the size of eQVzz/h, for the isotope's tabulated quadrupole moment Q (Stone, IAEA, INDC(NDS)-0833, 2021). A site's number counts its element's sites in the structure's order.", "The gradient at Ni is less sure than the known error says. In our repeats of gradients over 0.3 × 10²¹ V/m² that passed our other checks, our DFT code's and VASP's sizes differed by over a quarter at 17 of 48 sites of Ni and 12 of 44 of Ir, against 4% of all others.", "The gradients are those of the magnetic state, whose order, uneven filling of the orbitals or slight distortion can give a site a gradient or an asymmetry that the structure's symmetry forbids. Where it makes a site's atoms differ, the largest is given. An NQR line leaves out the hyperfine field of that order, which would split it.", "The remaining notes are on the crystal's structure and ground state.", "In our tests on oxides, the gap in r²SCAN with a U missed measured ones by 0.5 eV on average, and was about as often too wide as too narrow.", "r²SCAN+U can choose the wrong magnetic order, or give one to a crystal that really has none."], "caution": "The crystal's structure or ground state is in some doubt; see the notes after the results.", "structure": {"cell": {"a": 4.896, "b": 4.982, "c": 5.366, "alpha": 62.64, "beta": 64.54, "gamma": 61.33}, "sites": [["Ni", "2i", 0.1519, 0.148, 0.0522], ["V", "2i", 0.3571, 0.3385, 0.4433], ["O", "2i", 0.0723, 0.4438, 0.2618], ["O", "2i", 0.265, 0.9367, 0.7364], ["O", "2i", 0.4596, 0.7284, 0.2599]], "relaxed_in": "r²SCAN+U (U = 2.4 eV on Ni and 1 eV on V)", "starting_structure": "a calculated one from the Materials Project"}, "values": {"sites": {"Ni": {"Vzz_1e21_V_per_m2": -3.62, "asymmetry": 0.29, "isotope": "61Ni", "quadrupole_coupling_size_MHz": 14.2, "highest_NQR_line_MHz": 7.19}, "V": {"Vzz_1e21_V_per_m2": 4.6, "asymmetry": 0.55, "Vzz_axis": "at 20° to its shortest bond (to O)", "isotope": "51V", "quadrupole_coupling_size_MHz": 5.79, "highest_NQR_line_MHz": 1.2}, "O1": {"Vzz_1e21_V_per_m2": -3.03, "asymmetry": 0.78, "isotope": "17O", "quadrupole_coupling_size_MHz": 1.88, "highest_NQR_line_MHz": 0.514}, "O2": {"Vzz_1e21_V_per_m2": -2.86, "asymmetry": 0.72, "isotope": "17O", "quadrupole_coupling_size_MHz": 1.77, "highest_NQR_line_MHz": 0.49}, "O3": {"Vzz_1e21_V_per_m2": -4.36, "asymmetry": 0.45, "isotope": "17O", "quadrupole_coupling_size_MHz": 2.7, "highest_NQR_line_MHz": 0.782}}}, "ground_state": {"method": "r²SCAN+U", "program": "our DFT code", "energy_above_hull_meV_per_atom": 12, "magnetic_order": "antiferromagnetic"}, "notes_on_the_results": {"notes": ["By Löwdin's projections, V's d orbitals hold 3.18 electrons, and dxy + dx²−y² − (dxz + dyz)/2 − dz² is +0.54, with z along the axis of Vzz. These counts move charge from anions to cations, so they compare only between sites with like neighbours, and to about 0.03 electron. A positive imbalance makes Vzz more positive, but uneven p orbitals, which aren't counted, often outweigh it.", "The remaining notes are on the crystal's structure and ground state.", "The crystal's relaxation began in space group P1 with 10 atoms in the primitive cell, and ended within 0.03 Å of the higher symmetry of space group P-1.", "The electrons with a U may settle in several states, and this is the lowest that a search found in this cell."]}, "run_times": {"this_property": ["Our DFT code, r²SCAN+U single point with electric field gradients (20 atoms, 224 k-points, spin-polarised): 35 s on 16 vCPUs (AMD EPYC).", "Our DFT code, r²SCAN+U single point (20 atoms, 224 k-points, spin-polarised): 45 s on 16 vCPUs (AMD EPYC).", "Together these used 21 vCPU-minutes."]}}